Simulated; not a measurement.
{"formula": "CrPt3", "space_group": "Pm-3m", "property": "relaxed structure and ground state", "method": {"name": "RPBE", "program": "dft", "in_general": "The crystal is relaxed with density functional theory in a plane-wave PAW code, using RPBE, a GGA functional, with spin. DFT starts from a learned potential's guess (PET-MAD or PET-OMat) where that lies near the starting structure, and from the starting structure too where the guess goes far. A few collinear magnetic orders are tried wherever a moment survives, and the relaxation keeps the starting symmetry unless such an order lowers it. All this is at 0 K, for perfectly ordered crystals, without zero-point energy, spin–orbit coupling, a Hubbard U or long-range dispersion forces."}, "structure": {"cell": {"a": 3.941}, "sites": [["Cr", "1a", 0, 0, 0], ["Pt", "3c", 0, 0.5, 0.5]], "relaxed_in": "RPBE", "starting_structure": "a measured one from the Crystallography Open Database", "before_relaxation": {"space_group": "Pm-3m", "cell": {"a": 3.873}, "sites": [["Cr", "1a", 0, 0, 0], ["Pt", "3c", 0, 0.5, 0.5]]}}, "values": {"volume_Å3_per_atom": 15.3, "density_g_per_cm3": 17.29, "formation_energy_eV_per_atom": -0.274, "band_gap_eV": 0.0, "magnetic_order": "ferromagnetic", "net_spin_moment_μB_per_formula_unit": 2.72, "largest_atomic_spin_moment_μB": 2.84}, "measured": ["Measured at an unlisted temperature: a = 3.873 Å (Bronger and Klemm, Zeitschrift für anorganische und allgemeine Chemie 319, 58, 1962; COD 1524103). The relaxed volume is 5.4% larger."], "notes_on_the_results": {"notes": ["Relaxed CrPt₃: space group Pm-3m, 4 atoms in the primitive cell, 15.30 Å³ per atom, 17.29 g/cm³", "Neighbours: Cr has 12 Pt at 2.79 Å [cuboctahedron]. Pt has 4 Cr at 2.79 Å and 8 Pt at 2.79 Å [cuboctahedron]. The shortest Cr–Cr distance is 3.94 Å.", "Formation energy: −0.274 eV per atom, from antiferromagnetic bcc Cr (space group Im-3m) and fcc Pt (space group Fm-3m).", "Magnetism: ferromagnetic, with a net moment of 2.72 μB per formula unit (μ₀M = 0.518 T). The moments within atomic spheres, whose radii are about 0.4 of each atom's shortest bond and so grow with it, are Cr 2.84, Pt −0.07 μB.", "This is the lowest state found from six collinear starts. On the structure relaxed from parallel spins, rougher runs with fewer k-points give the states these energies in meV per Cr, by the share of Cr–Cr pairs that are opposed: parallel, 0; all at 3.94 Å, +11.8; 1/6 at 3.94 Å, +26; 1/3 at 3.94 Å, +130. With each relaxed and with the full k-points, the best other state of short period lies 27 meV per Cr higher. An order that turns over less often, as with two layers up and two down, or unevenly, as with one spin in four, lies closer to parallel spins, at +21 meV per Cr with the full k-points, but isn't counted as the best other state. The list leaves out further states, from +153 up.", "Band gap (RPBE): none, so it is a metal. The density of states at the Fermi level, averaged over about 0.1 eV, is 1.44 per eV per atom. Its spin polarisation is 57%, in favour of the majority spin."]}, "run_times": {"this_calculation": ["RPBE single point, 11 runs: from 4 s (4 atoms, 500 k-points, light settings) to 27 s (16 atoms, 256 k-points, spin-polarised, light settings) on 4 vCPUs (Intel Xeon), summing to 2.1 min.", "RPBE single point (16 atoms, 864 k-points, spin-polarised): 36 s on 16 vCPUs (Intel Xeon).", "RPBE relaxation, 3 runs (spin-polarised): from 11 s (8 atoms, 7×7×7 k-mesh, 5 steps) to 20 s (4 atoms, 686 k-points, 5 steps) on 4 vCPUs (Intel Xeon), summing to 46 s.", "RPBE relaxation (16 atoms, 196 k-points, spin-polarised, 5 steps): 24 s on 16 vCPUs (Intel Xeon).", "RPBE relaxation (8 atoms, 7×7×7 k-mesh, spin-polarised, 4 steps): 23 s on 16 vCPUs (AMD EPYC).", "RPBE single point, 2 runs (8 atoms, 9×9×9 k-mesh, spin-polarised): 16 to 36 s each on 16 vCPUs (Intel Xeon).", "RPBE single point with band energies (4 atoms, 3,456 k-points, bands at 140 k-points, spin-polarised): 13 s on 4 vCPUs (Intel Xeon).", "Together these used 48 vCPU-minutes."]}}